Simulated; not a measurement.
{"fragment": "Ru(Me-amd)(CO)", "formula": "RuC5H9N2O", "abbreviations": {"Me-amd": "N,N'-dimethylacetamidinate, C4H9N2"}, "face": "Ru(10-11)", "about": "Part of a network of reactions for the thermal atomic layer deposition of Ru on itself. The slab was cut from the crystal at rev-vdW-DF2's lattice (a = 2.711, c = 4.276 Å), and is 6.5 Å thick, with its lowest 50% of atoms held. In rev-vdW-DF2 its surface energy is 10% above that of the lowest face that was tried, (0001). In rev-vdW-DF2's tests of this slab with Cl, CO and an adatom, a finer k-mesh than the energies' moved an energy of adsorption by up to 0.02 eV (1.0%), a wider cell (where the site was the same) by 0.008 eV (0.4%), and more held layers by 0.09 eV (4.8%), where the percentages are of those energies' mean size.", "method": "Plane-wave PAW DFT. rev-vdW-DF2 made the structures and vibrations, from starts that learned potentials proposed, and r²SCAN+rVV10, optB88-vdW and RPBE are single points on those structures. optB88-vdW is close kin to rev-vdW-DF2, so their agreement shows little, and RPBE has no dispersion, so it binds large fragments too weakly. A star marks what is adsorbed. Each fragment is alone in its cell on a clean face, where a film that grows is crowded and rough. Energies are electronic, with no zero-point energy unless they say so. The slab is Ru56, with its lowest 28 atoms held, in a cell of 0.93 nm² by 25 Å, with a dipole correction. Its k-mesh is 2×2 shifted for structures and 3×3 for energies, which are extrapolated from a Gaussian smearing of 0.2 eV. Each energy had a search for lower electronic states. rev-vdW-DF2's also tested for a magnet, and the other methods have spin only where it found one. Free molecules and solids were relaxed in rev-vdW-DF2 too, in cells and meshes of their own, and each method has one cutoff for them and the slab. Atoms count as bonded within 1.22 times the sum of their covalent radii plus 0.1 Å, and hollows of different stacking aren't told apart. Wavenumbers are with the slab held still, so by the reduced mass the stretch of a bond to one of its atoms is too low, by up to about half where that atom is much the lighter.", "search": "The learned potential PET-MAD relaxed 112 starts, which were made by docking it at random sites. It then tried 96 changes to the lowest. Another learned potential relaxed 144 more starts. DFT relaxed 5 of the proposed structures.", "known_errors": ["Against 9 binding energies of H, O and small molecules on Ru, Rh and Ir, derived from measurements, the mean absolute error was 0.33 eV (29% of the mean size) in rev-vdW-DF2, 0.49 (43%) in r²SCAN+rVV10, 0.33 (29%) in optB88-vdW and 0.29 (25%) in RPBE. In rev-vdW-DF2, all of them were too strong. RPBE's error is mostly that of NH₃ and two alkanes, which it binds too weakly or not at all. In rev-vdW-DF2, 7 differences between them of over 0.2 eV (0.61 on average) were 25% off, and 100% had the right sign. So rev-vdW-DF2 missed our pass mark (0.2 eV and 25%, with differences under 50% off and 85% right in sign). Trends between faces are barely tested. No measured case had a halogen, a precursor or a large ligand, or was on Mo or a compound.", "In all 26 whole reactions that were checked against tabulated enthalpies (of metal halides, carbonyls and RuO₄), all four methods put the way from the gaseous precursor to the film too far uphill, by a mean 1.6 to 1.9 eV a molecule (47% to 57% of the mean size). Their spread doesn't show this error, and how it's shared among the steps is unknown.", "A random 75 early fragments were searched again, about three times as hard and from another seed. In rev-vdW-DF2 that found a state over 0.1 eV lower (3% of a mean formation energy) in 6 of them, by at most 0.8 eV. The larger ones among them had had about 50 to 65 starts on PET-MAD, where later ones have 112."], "first_starts_that_became_something_else_on_PET-MAD": {"Ru(CO)* + Me-amd*": 1, "Ru(CH3N)(CO)* + CH3CNCH3*": 1, "Ru(Me-amd)* + CO*": 1}, "formation_energy_eV": {"reaction": "Ru(solid) + 5 CH4(g) + 2 NH3(g) + H2O(g) → Ru(Me-amd)(CO)* + 9.5 H2(g)", "rev-vdW-DF2": 3.68, "r²SCAN+rVV10": 4.11, "optB88-vdW": 3.63, "RPBE": 6.91, "range": "3.28 eV, 72% of their mean size (0.48 eV without RPBE)", "signs": "agree"}, "in_rev-vdW-DF2": {"bonded": "Ru to 4 Ru; N to 1 Ru; C to 1 Ru; N to 2 Ru; C to 3 Ru; O to 1 Ru", "bonds_to_the_slab_Å": {"Ru1–Ru(s)": [2.49, 2.52, 2.61, 2.65], "N6–Ru(s)": [2.13], "C7–Ru(s)": [2.16], "N12–Ru(s)": [2.04, 2.19], "C17–Ru(s)": [2.18, 2.18, 2.41], "O18–Ru(s)": [2.27]}, "own_bonds_Å": {"Ru1–N6": 2.08, "C2–N6": 1.48, "N6–C7": 1.49, "C7–C8": 1.51, "C7–N12": 1.47, "N12–C13": 1.47, "Ru1–C17": 1.96, "C17–O18": 1.24}, "bader_charge_e": -1.08, "bader_charges_e": {"Ru1": 0.33, "C2": 0.3, "N6": -0.97, "C7": 0.45, "C8": 0.03, "N12": -0.96, "C13": 0.31, "C17": 0.38, "O18": -1.09}, "work_function_eV": {"clean": 5.2, "with_it": 4.1}, "d_band_centre_of_the_bonded_atoms_when_clean_eV": -1.38, "largest_move_of_a_slab_atom_Å": 0.15, "wavenumbers_cm-1": "88 110 117 132 150 165 182 208 217 233 258 276 281 298 321 351 373 407 421 423 509 521 581 637 736 814 992 1003 1033 1065 1069 1071 1101 1118 1178 1349 1372 1383 1390 1409 1418 1421 1441 1444 1481 2869 2907 2914 2932 2974 2974 3009 3029 3070", "poses_and_their_eV_above_it_on_the_structures_mesh": [["Ru to 4 Ru; N to 1 Ru; C to 1 Ru; N to 2 Ru; C to 3 Ru; O to 1 Ru", 0.0], ["Ru to 4 Ru; N to 1 Ru; C to 1 Ru; N to 2 Ru; C to 2 Ru; O to 1 Ru", 0.06], ["Ru to 4 Ru; N to 1 Ru (×2); C to 2 Ru", 0.22], ["Ru to 4 Ru; N to 1 Ru; C to 1 Ru (×2); N to 2 Ru", 0.22]], "structure_Å": "Ru1 0.00 0.00 1.60; C2 -2.11 -1.62 3.05; H3 -3.03 -2.22 2.89; H4 -2.16 -1.15 4.04; H5 -1.26 -2.30 3.01; N6 -1.95 -0.60 1.99; C7 -3.07 0.36 1.80; C8 -4.11 0.31 2.90; H9 -4.65 -0.64 2.93; H10 -3.63 0.48 3.89; H11 -4.84 1.11 2.74; N12 -2.60 1.72 1.55; C13 -2.25 2.52 2.74; H14 -1.54 1.97 3.38; H15 -3.15 2.78 3.31; H16 -1.77 3.46 2.42; C17 1.94 0.19 1.46; O18 2.93 0.11 2.21; Ru(s) 1.31 1.40 -0.23; Ru(s) 1.25 -1.37 -0.23; Ru(s) -1.27 1.49 0.02; Ru(s) -1.39 -1.44 0.12; Ru(s) -3.57 0.00 -0.27; Ru(s) -3.56 2.68 -0.18; Ru(s) 3.57 -0.01 0.03"}, "run_times": ["a search for a fragment's poses with the learned potential PET-MAD (74 atoms): 623 s on 16 vCPUs (AMD EPYC).", "relaxations with a learned potential, and not DFT (74 atoms): 32 s on one shared H100.", "rev-vdW-DF2 relaxation of a slab, 6 runs (56 to 74 atoms): 27 to 271 s each on 16 vCPUs (AMD EPYC, Intel Xeon).", "rev-vdW-DF2 single point on a slab, with a search for lower electronic states, 3 runs (56 to 74 atoms): 19 to 552 s each on 16 vCPUs (AMD EPYC, Intel Xeon).", "r²SCAN+rVV10 single point on a slab, with a search for lower electronic states, 2 runs (56 to 74 atoms): 107 to 303 s each on 16 vCPUs (AMD EPYC, Intel Xeon).", "optB88-vdW single point on a slab, with a search for lower electronic states, 2 runs (56 to 74 atoms): 68 to 80 s each on 16 vCPUs (Intel Xeon).", "RPBE single point on a slab, with a search for lower electronic states, 2 runs (56 to 74 atoms): 29 to 66 s each on 16 vCPUs (AMD EPYC, Intel Xeon).", "rev-vdW-DF2 force constants of an adsorbate by finite differences in the DFT code, 3 runs (74 atoms): 433 to 505 s each on 16 vCPUs (AMD EPYC)."]}